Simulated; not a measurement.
{"formula": "Hf2ZrAuN", "space_group": "P4/mmm", "property": "Mössbauer parameters", "of": {"nucleus": "197Au"}, "method": {"name": "r²SCAN", "program": "dft", "known_error": "Those of linear gold(I) were 11 to 38% too small, and those of square-planar gold(III) up to 1.9 mm/s off, most of all where the measured one is near zero."}, "notes": ["Spin–orbit coupling is left out, which can move the gradients at and beside Hf and Au. In our tests it moved some heavy elements' by next to nothing, and Bi's in Bi₂Se₃ by over half.", "The line was fitted to shifts from −1.47 to +2.45 mm/s, so one outside that range may be further off."], "structure": {"cell": {"a": 4.388, "c": 4.442}, "sites": [["Hf", "2e", 0, 0.5, 0.5], ["Zr", "1a", 0, 0, 0], ["Au", "1c", 0.5, 0.5, 0], ["N", "1b", 0, 0, 0.5]], "relaxed_in": "r²SCAN", "starting_structure": "a calculated one from the Alexandria database"}, "values": {"sites": {"Au": {"isomer_shift_mm_per_s": null, "quadrupole_splitting_mm_per_s": 0.38, "Vzz_1e21_V_per_m2": 3.62, "asymmetry": 0, "Vzz_axis": "along c"}}}, "ground_state": {"method": "r²SCAN", "program": "dft", "energy_above_hull_meV_per_atom": 103, "magnetic_order": "none"}, "notes_on_the_results": {"notes": ["The parameters are for atoms at rest. Velocities are for the γ ray of 77.3 keV. The splitting has the sign of eQVzz, for the ground level's tabulated quadrupole moment Q of +547 mb (Stone, IAEA, INDC(NDS)-0833, 2021).", "At Au the isomer shift comes out as +3.44 mm/s.", "By Löwdin's projections in the DFT code, Au's d orbitals hold 9.49 electrons, and dxy + dx²−y² − (dxz + dyz)/2 − dz² is +0.01, with z along the axis of Vzz. These counts move charge from anions to cations, so they compare only between sites with like neighbours, and to about 0.03 electron. A positive imbalance makes Vzz more positive, but uneven p orbitals, which aren't counted, often outweigh it.", "The isomer shift is against a source in Pt, from the density at the nucleus by a straight line that is fitted to the measured shifts of 12 sites. It misses those by nearly a fifth of their range, so the shift isn't given as a value."]}, "run_times": {"this_property": ["r²SCAN single point with electric field gradients (5 atoms, 4,394 k-points): 68 s on 4 vCPUs (Intel Xeon).", "r²SCAN single point with electric field gradients on a coarser k-mesh as a check (5 atoms, 2,000 k-points): 19 s on 4 vCPUs (Intel Xeon).", "r²SCAN single point (5 atoms, 1,008 k-points): 14 s on 4 vCPUs (AMD EPYC).", "Together these used 6.7 vCPU-minutes."]}}